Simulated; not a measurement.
{"formula": "WPd2Pt", "space_group": "P4mm", "property": "electric field gradients and quadrupole couplings", "method": {"name": "r²SCAN", "program": "our DFT code", "known_error": "These runs use's own PAW data, which differ from the ground state's."}, "notes": ["The gradients are for atoms at rest. Vzz is the tensor's principal value of largest size. A coupling is the size of eQVzz/h, for the isotope's tabulated quadrupole moment Q (Stone, IAEA, INDC(NDS)-0833, 2021). A site's number counts its element's sites in the structure's order.", "Spin–orbit coupling is left out, which can move the gradients at and beside W and Pt. In our tests it moved some heavy elements' by next to nothing, and Bi's in Bi₂Se₃ by over half.", "We haven't compared a gradient at W and Pt with measurement, so the known error doesn't cover it."], "caution": "Some of these results are doubtful; see the notes after them.", "values": {"sites": {"W": {"Vzz_1e21_V_per_m2": 4.79, "asymmetry": 0.0}, "Pd1": {"Vzz_1e21_V_per_m2": 1.4, "asymmetry": 0.0, "isotope": "105Pd", "quadrupole_coupling_size_MHz": 22.3, "highest_NQR_line_MHz": 6.68}, "Pd2": {"Vzz_1e21_V_per_m2": 0.27, "asymmetry": 0.0, "isotope": "105Pd", "quadrupole_coupling_size_MHz": 4.27, "highest_NQR_line_MHz": 1.28}, "Pt": {"Vzz_1e21_V_per_m2": -2.13, "asymmetry": 0.0, "Vzz_axis": "along c"}}}, "structure": {"cell": {"a": 2.769, "c": 7.893}, "sites": [["W", "1a", 0, 0, 0], ["Pd", "1a", 0, 0, 0.4984], ["Pd", "1b", 0.5, 0.5, 0.2406], ["Pt", "1b", 0.5, 0.5, 0.7597]], "relaxed_in": "r²SCAN", "starting_structure": "a calculated one from the Alexandria database"}, "ground_state": {"method": "r²SCAN", "program": "our DFT code", "energy_above_hull_meV_per_atom": 53, "magnetic_order": "none"}, "notes_on_the_results": {"notes": ["By Löwdin's projections in our DFT code, Pt's d orbitals hold 8.87 electrons, and dxy + dx²−y² − (dxz + dyz)/2 − dz² is +0.02, with z along the axis of Vzz. These counts move charge from anions to cations, so they compare only between sites with like neighbours, and to about 0.03 electron. A positive imbalance makes Vzz more positive, but uneven p orbitals, which aren't counted, often outweigh it.", "The gradient at Pd1, Pd2 and Pt is what is left of large parts that cancel. In our repeats of gradients over 0.3 × 10²¹ V/m² that passed our other checks, our DFT code's and VASP's sizes differed by over a quarter at 3 of 36 sites of Pd.", "At W, Pd1 and Pd2, a coarser mesh of k-points may change the gradient by up to a quarter, or by 0.04 × 10²¹ V/m² where it is small."]}, "run_times": {"this_property": ["Our DFT code, r²SCAN single point with electric field gradients (4 atoms, 16,000 k-points): 94 s on 4 vCPUs (Intel Xeon).", "Our DFT code, r²SCAN single point with electric field gradients on a coarser k-mesh as a check (4 atoms, 6,174 k-points): 2.1 min on 4 vCPUs (Intel Xeon).", "Our DFT code, r²SCAN single point (4 atoms, 3,468 k-points): 54 s on 4 vCPUs (Intel Xeon).", "Together these used 18 vCPU-minutes."]}}